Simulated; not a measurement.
{"formula": "La3WO6Cl3", "space_group": "P6_3/m", "property": "effective masses", "method": {"name": "r²SCAN without spin–orbit coupling or phonons, as the bare bands' conductivity masses, averaged over each edge's carriers at 300 K", "program": "The DFT code and BoltzTraP2 26.3.1"}, "notes": ["A carrier's mass is the harmonic mean over directions.", "The distance to the next band is the least at one k-point, among the states within 0.1 eV of the edge.", "The remaining notes are on the crystal's structure and ground state.", "In a wide-gap oxide of Ti, V, Nb, Ta, Mo or W, the gap in r²SCAN is typically 0 to 15% below the measured edge of absorption, by our tests."], "caution": "Some of these results are doubtful; see the notes after them.", "values": {"electron_mass_mₑ": 6.3, "electron_masses_by_direction_mₑ": {"in the ab plane": 25, "along c": 2.5}, "electron_density_of_states_mass_mₑ": 8.4, "effective_density_of_conduction_states_at_300_K_per_cm3": 6.1e+20, "conduction_bottom_at": "Γ", "distance_to_the_next_conduction_band_eV": 0.0, "hole_mass_mₑ": 2.6, "hole_masses_by_direction_mₑ": {"in the ab plane": 15, "along c": 0.96}, "hole_density_of_states_mass_mₑ": 3.7, "effective_density_of_valence_states_at_300_K_per_cm3": 1.8e+20, "valence_top_at": "Γ", "distance_to_the_next_valence_band_eV": 0.01}, "structure": {"cell": {"a": 9.446, "c": 5.447}, "sites": [["La", "6h", 0.4054, 0.0899, 0.25], ["W", "2c", "1/3", "2/3", 0.25], ["O", "12i", 0.1635, 0.5273, 0.0229], ["Cl", "6h", 0.0476, 0.8062, 0.25]], "relaxed_in": "r²SCAN", "starting_structure": "a measured one from the Crystallography Open Database"}, "ground_state": {"method": "r²SCAN", "program": "dft", "energy_above_hull_meV_per_atom": 0, "magnetic_order": "none"}, "notes_on_the_results": {"on_the_method": {"known_error": "We have no test on bands as narrow as its electrons', whose masses depend strongly on the functional, and whose real carriers often hop as small polarons, while in our tests the holes' masses of nine semiconductors were 13% off HSE06's."}}, "run_times": {"this_property": ["r²SCAN single point with band energies, 5 runs (26 atoms, 45 k-points): from 12 s (bands at 25 k-points) to 45 s (bands at 320 k-points) on 16 vCPUs (AMD EPYC), summing to 2.6 min.", "BoltzTraP2, band interpolation and Boltzmann transport (26 atoms, 10 bands, 210 irreducible k-points): 7 s on 4 vCPUs (AMD EPYC).", "Together these used 42 vCPU-minutes."]}}